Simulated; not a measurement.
{"formula": "LuNpPO", "space_group": "Pmc2_1", "property": "altermagnetism and spin splitting", "method": {"name": "r²SCAN", "program": "dft", "known_error": "Its classing of a given order agreed with a second analysis for all 137 antiferromagnets in our tests, so it is as sure as the calculated order and structure."}, "notes": ["These values belong to the calculated collinear order, which may well not be the real one, and another order would have others.", "In the calculated order, spins are opposed in all of the Np–Np pairs at 4.15 Å and in none at 4.25 Å. The real crystal's pattern can be another.", "The values leave out spin–orbit coupling.", "The remaining notes are on the crystal's structure and ground state.", "A partly filled 5f shell has several states in r²SCAN, and a calculation can end in one that is up to 0.1 eV per atom above the lowest, with another gap and another ranking of the magnetic orders. In our tests, r²SCAN's volumes for metals with moments on uranium, plutonium or americium ran from 6% too small to 15% too large.", "The moments on neptunium are the spins alone, without the orbital moment, which opposes the spin and is usually as large or larger. The real moments on neptunium, and their order, may be quite different, and in many such metals they vanish.", "DFT can miss strong correlation in the 5f bands of neptunium, so the real states at the Fermi level may be quite different.", "r²SCAN can give a metal moments that are too large, or that the real one lacks, and can choose the wrong order."], "structure": {"cell": {"a": 4.155, "b": 7.466, "c": 5.833}, "sites": [["Lu", "2a", 0, 0.1195, 0], ["Np", "2b", 0.5, 0.2934, 0.4423], ["P", "2b", 0.5, 0.3337, 0.9372], ["O", "2a", 0, 0.1573, 0.3694]], "relaxed_in": "r²SCAN", "starting_structure": "a calculated one from the Open Quantum Materials Database"}, "values": {"is_altermagnet": false, "largest_spin_moment_within_a_sphere_μB": 3.34, "best_other_order_less_best_altermagnet_meV_per_magnetic_atom": -75}, "ground_state": {"method": "r²SCAN", "program": "dft", "energy_above_hull_meV_per_atom": 318, "magnetic_order": "antiferromagnetic"}, "notes_on_the_results": {"notes": ["It isn't an altermagnet, since a translation takes one spin's atoms to the other's, which makes the two spins' bands the same at every k-point. Of the orders that were searched, the best altermagnet lies 75 meV per Np higher. That compares the best order of each sort on the structure and k-points of the search's rougher runs, and so leaves out what each gains by relaxing.", "The remaining notes are on the crystal's structure and ground state.", "Spin–orbit coupling takes the ground state's density of states at the Fermi level from 0.26 to 0.19 per eV per atom."]}}